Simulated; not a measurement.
{"step": "Ir(hfac)(CO)2* + O* → Ir(CO)2* + CF3C(O)2CHC(CF3)O*", "abbreviations": {"hfac": "hexafluoroacetylacetonate, C5HO2F6"}, "face": "Ir(100)", "about": "Part of a network of reactions for the thermal atomic layer deposition of Ir on itself. The slab was cut from the crystal at rev-vdW-DF2's lattice (a = 3.859 Å), and is 7.7 Å thick, with its lowest 60% of atoms held. In rev-vdW-DF2 its surface energy is 22% above that of the lowest face that was tried, (111). In rev-vdW-DF2's tests of this slab with Cl, CO and an adatom, a finer k-mesh than the energies' moved an energy of adsorption by up to 0.009 eV (0.5%), a wider cell (where the site was the same) by 0.02 eV (0.9%), and more held layers by 0.06 eV (3.3%), where the percentages are of those energies' mean size. This face is as it was cut. A real clean Ir(100) takes on a denser, nearly hexagonal top layer, which many adsorbates undo, and which wasn't calculated.", "method": "Plane-wave PAW DFT in our DFT code. rev-vdW-DF2 made the structures and vibrations, from starts that learned potentials proposed, and r²SCAN+rVV10, optB88-vdW and RPBE are single points on those structures. optB88-vdW is close kin to rev-vdW-DF2, so their agreement shows little, and RPBE has no dispersion, so it binds large fragments too weakly. A star marks what is adsorbed. Each fragment is alone in its cell on a clean face, where a film that grows is crowded and rough. Energies are electronic, with no zero-point energy unless they say so. The slab is Ir125, with its lowest 75 atoms held, in a cell of 1.86 nm² by 25 Å, with a dipole correction. Its k-mesh is 2×2 shifted for structures and 3×3 shifted for energies, which are extrapolated from a Gaussian smearing of 0.2 eV. Each energy had a search for lower electronic states. rev-vdW-DF2's also tested for a magnet, and the other methods have spin only where it found one. Wavenumbers are with the slab held still, so by the reduced mass the stretch of a bond to one of its atoms is too low, by up to about half where that atom is much the lighter. Reactants and products are each at their lowest found, and apart, from runs that aren't among those timed here. For a metal complex that any cycle doses, a whole silane, H2, O2, O3 and N2O, that is only among the forms in which it lands from the gas. Atoms count as bonded within 1.22 times the sum of their covalent radii plus 0.1 Å, and hollows of different stacking aren't told apart.", "search": "The learned potential PET-MAD began 64 scans, and refined the lowest, which it also tried at 24 other places. Another learned potential climbed from 32 copies of the lowest tops. DFT tried 1 of the lowest paths, and a lower one may exist. Moves between sites and conformers are taken to be faster than the step. One calculator jumped between all these structures, which is the likely cause of any warning on its trajectory's energy.", "known_errors": ["Against 15 barriers of small molecules on Ru, Rh, Ir and NiAl, derived from measurements (three are those of functionals that match molecular beams, one of them RPBE), the mean absolute error was 0.41 eV (46% of the mean size) in rev-vdW-DF2, 0.50 (55%) in r²SCAN+rVV10, 0.35 (39%) in optB88-vdW and 0.16 (18%) in RPBE. On average rev-vdW-DF2 put the 7 from the gas 0.56 eV (77%) too low, the 5 splittings on the surface 0.29 eV (31%) too low and the 3 recombinations 0.28 eV (22%) too high. In rev-vdW-DF2, 29 differences between them of over 0.2 eV (0.87 on average) were 58% off, and 86% had the right sign. So rev-vdW-DF2 missed our pass mark (0.2 eV and 25%, with differences under 50% off and 85% right in sign). RPBE met it. Trends between faces are barely tested. No measured case had a halogen, a precursor or a large ligand, or was on Mo or a silicide.", "In all 26 whole reactions that were checked against tabulated enthalpies (of metal halides, carbonyls and RuO₄), all four methods put the way from the gaseous precursor to the film too far uphill, by a mean 1.6 to 1.9 eV a molecule (47% to 57% of the mean size). Their spread doesn't show this error, and how it's shared among the steps is unknown.", "A random 162 steps were searched again on PET-MAD alone, about three times as hard and from another seed. In rev-vdW-DF2 its top was over 0.1 eV lower (about 14% of a typical barrier) in 24, and that much higher in 11. Only 10 of the lower ones were converged saddles that lead to the products, and those were at most 0.5 eV lower.", "As a test of the program alone, VASP made r²SCAN+rVV10 single points on the same structures for 1099 steps of smaller fragments without spin. Its barriers differed from our DFT code's by a mean 0.004 eV (0.6% of their mean size), and by at most 0.03."], "outcome": "On the lowest proposed path DFT couldn't converge this step's saddle, so the barrier is only an estimate, which may be too high or too low. The top is no stationary point: DFT relaxed it with its reacting coordinates held where PET-MAD's path was highest, and with springs on any other bond within the adsorbate that was about to part. ", "reaction_energy_eV": {"r²SCAN+rVV10": -0.21, "optB88-vdW": -0.05, "RPBE": -0.11, "signs": "agree"}, "in_rev-vdW-DF2": {"apart": {"Ir(hfac)(CO)2*": "Ir to 4 Ir; C to 1 Ir (×3); O to 1 Ir", "O*": "O to 2 Ir", "Ir(CO)2*": "Ir to 4 Ir", "CF3C(O)2CHC(CF3)O*": "O to 2 Ir (×2); C to 1 Ir (×2); O to 1 Ir"}, "at_the_top": {"bonds_to_the_slab_Å": {"Ir1–Ir(s)": [2.59, 2.72, 2.73, 2.82], "C4–Ir(s)": [2.05], "O6–Ir(s)": [2.06], "C7–Ir(s)": [2.26], "C8–Ir(s)": [2.13], "O11–Ir(s)": [2.12], "O20–Ir(s)": [2.03]}, "own_bonds_Å": {"Ir1–C2": 1.86, "C2–O3": 1.15, "Ir1–C4": 2.0, "C4–O5": 1.18, "O6–C7": 1.34, "C7–C8": 1.44, "C8–C10": 1.53, "C10–O11": 1.42, "C10–C12": 1.56, "C12–F13": 1.34, "C12–F14": 1.35, "C12–F15": 1.35, "C7–C16": 1.54, "C16–F17": 1.35, "C16–F18": 1.35, "C16–F19": 1.35, "C10–O20": 1.39}, "bader_charge_e": -1.41, "bader_charges_e": {"Ir1": 0.39, "C2": 0.97, "O3": -1.07, "C4": 0.84, "O5": -1.05, "O6": -0.99, "C7": 0.57, "C8": -0.1, "C10": 1.02, "O11": -0.96, "C12": 1.78, "F13": -0.62, "F14": -0.63, "F15": -0.62, "C16": 1.76, "F17": -0.61, "F18": -0.64, "F19": -0.64, "O20": -0.91}, "work_function_eV": {"clean": 5.81, "with_it": 6.13}, "d_band_centre_of_the_bonded_atoms_when_clean_eV": -2.03, "largest_move_of_a_slab_atom_Å": 0.23, "wavenumbers_cm-1": "193i 31 51 52 56 57 59 60 62 69 83 85 103 122 161 184 198 213 216 254 287 301 329 332 369 381 411 430 449 467 470 482 492 505 509 535 549 564 614 656 677 697 745 798 864 923 973 1021 1064 1075 1104 1110 1137 1183 1211 1262 1368 1808 2002 3034"}}, "notes": ["Whatever has over nine atoms other than H is in a wider cell than the rest. Each energy is taken against its own cell's clean slab."], "run_times": ["a search for a fragment's poses with the learned potential PET-MAD (144 atoms): 3,826 s on 16 vCPUs (AMD EPYC).", "a search for a step's saddles with the learned potential PET-MAD (145 atoms): 11,534 s on 16 vCPUs (Intel Xeon).", "rev-vdW-DF2 search for a saddle and its ends in our DFT code, with the learned potential PET-MAD choosing the steps (145 atoms): 2,345 s on 16 vCPUs (AMD EPYC).", "rev-vdW-DF2 relaxation of a slab in our DFT code (125 atoms): 186 s on 16 vCPUs (Intel Xeon).", "a run of our DFT code that needed more memory, 2 runs (125 to 145 atoms): 232 to 450 s each on 16 vCPUs (AMD EPYC, Intel Xeon).", "rev-vdW-DF2 single point on a slab in our DFT code, with a search for lower electronic states, 2 runs (125 to 145 atoms): 421 to 863 s each on 32 vCPUs (AMD EPYC, Intel Xeon).", "r²SCAN+rVV10 single point on a slab in our DFT code, with a search for lower electronic states, 2 runs (125 to 145 atoms): 405 to 777 s each on 16 vCPUs (AMD EPYC, Intel Xeon).", "optB88-vdW single point on a slab in our DFT code, with a search for lower electronic states, 2 runs (125 to 145 atoms): 155 to 199 s each on 16 vCPUs (AMD EPYC).", "RPBE single point on a slab in our DFT code, with a search for lower electronic states, 2 runs (125 to 145 atoms): 231 to 261 s each on 16 vCPUs (AMD EPYC, Intel Xeon).", "rev-vdW-DF2 single point on a slab in our DFT code, with a search for lower electronic states (125 atoms): 291 s on 16 vCPUs (Intel Xeon).", "searches for saddles and their ends with a learned potential, and not DFT (145 atoms): 36 s on one shared H100.", "rev-vdW-DF2 force constants of an adsorbate by finite differences in our DFT code, 4 runs (145 atoms): 1,051 to 1,916 s each on 16 vCPUs (AMD EPYC)."]}